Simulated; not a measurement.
{"formula": "K3In(AsO4)2", "space_group": "C2/m", "property": "Bader charges", "method": {"name": "r²SCAN, with Bader's analysis of the density", "program": "our DFT code", "known_error": "In our tests on over 100 crystals, our DFT code's and VASP's mean charges of an element differed by 0.01 e in the median, and by about 0.3 e at most, in perchlorates, where our DFT code's match a calculation with all the electrons."}, "notes": ["A Bader charge is not an oxidation state: in a salt it's usually smaller, and in an alloy it also counts how the atoms share the space.", "Our own script averages the atoms' charges, and gives any maximum of the density on a bond between two like atoms of a non-metal or metalloid to those atoms.", "The remaining notes are on the crystal's structure and ground state.", "The gap in r²SCAN is typically 20 to 30% too narrow, by our tests."], "structure": {"cell": {"a": 9.386, "b": 5.705, "c": 7.985, "beta": 89.91}, "sites": [["K", "2a", 0, 0, 0], ["K", "4i", 0.3041, 0, 0.7822], ["In", "2c", 0, 0, 0.5], ["As", "4i", 0.3475, 0, 0.2974], ["O", "4i", 0.227, 0, 0.4535], ["O", "4i", 0.269, 0, 0.1104], ["O", "8j", 0.0441, 0.2589, 0.6931]], "relaxed_in": "r²SCAN", "starting_structure": "a calculated one, made by putting other elements into a structure from the Materials Project or the Crystallography Open Database and relaxing it with the learned potential PET-OMat"}, "values": {"mean_charges_e": {"K": 0.87, "In": 2.09, "As": 2.79, "O": -1.28}, "mean_basin_volumes_Å3": {"K": 18.9, "In": 11.7, "As": 7.7, "O": 16.2}}, "ground_state": {"method": "r²SCAN", "program": "our DFT code", "energy_above_hull_meV_per_atom": 0, "magnetic_order": "none"}, "run_times": {"this_property": ["Our DFT code, r²SCAN single point with Bader charges (14 atoms, 180 k-points): 31 s on 4 vCPUs (Intel Xeon)."]}}